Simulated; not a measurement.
{"formula": "MnPdCuGa", "space_group": "F-43m", "property": "relaxed structure and formation energy", "method": {"name": "r²SCAN", "program": "dft", "known_error": "On magnetic metals in our tests, it missed measured formation enthalpies by 0.08 eV per atom and volumes by 2% on average. Its competing phases and elements may have used any of our builds. Put on one zero, their energies agreed within 0.13 meV per atom in nine of ten, but about one magnetic run in fifty ended in another state."}, "notes": ["A learned potential took the relaxation's first steps, and DFT finished it. No distortion of lower symmetry was looked for, except any that an order of spins or orbitals brings, so the crystal may be unstable against one.", "The hull is built from a list of measured and predicted phases of these elements, in the same method. Most of those were relaxed by a learned potential and then loosely by DFT, which in a few left the potential's cell as it was.", "In our tests the cohesive energies of 22 transition metals missed by 0.4 eV per atom on average, and a compound carries its elements' errors in proportion.", "The states at the Fermi level are averaged over about 0.1 eV.", "Our list of phases has no other structure of this formula, so none was compared.", "r²SCAN can give a metal moments that are too large, or that the real one lacks, and can choose the wrong order."], "values": {"formation_energy_eV_per_atom": -0.347, "energy_above_hull_meV_per_atom": 50, "cohesive_energy_eV_per_atom": 3.86, "band_gap_eV": 0.0, "states_at_fermi_level_per_eV_per_atom": 0.36, "unenhanced_sommerfeld_coefficient_mJ_per_K2_per_mol_of_atoms": 0.85, "density_g_per_cm3": 8.8, "volume_Å3_per_atom": 13.91, "magnetic_order": "ferromagnetic", "kind_of_order_is_decided_in_this_method": true, "net_moment_μB_per_formula_unit": 4.16, "dimensions_of_bonding": 3, "is_polar": false, "nearest_neighbours_Å": {"Cu–Ga": 2.62, "Mn–Pd": 2.62, "Pd–Ga": 2.62}, "neighbours": {"Mn": "4 Pd at 2.62 Å, 4 Cu at 2.62 Å and 6 Ga at 3.03 Å", "Pd": "4 Mn at 2.62 Å, 4 Ga at 2.62 Å and 6 Cu at 3.03 Å", "Cu": "4 Ga at 2.62 Å, 4 Mn at 2.62 Å and 6 Pd at 3.03 Å", "Ga": "4 Pd at 2.62 Å, 4 Cu at 2.62 Å and 6 Mn at 3.03 Å"}, "lowest_mixture_of_other_formulas": [{"formula": "Mn2Cu3Ga", "space_group": "R-3m", "share_of_atoms": 0.5, "formation_energy_eV_per_atom": -0.174, "structure_is_from": "the Materials Project"}, {"formula": "PdGa", "space_group": "P2_13", "share_of_atoms": 0.333, "formation_energy_eV_per_atom": -0.656, "structure_is_from": "the Materials Project"}, {"formula": "MnPd", "space_group": "P4/mmm", "share_of_atoms": 0.167, "formation_energy_eV_per_atom": -0.544, "structure_is_from": "the Materials Project"}], "energy_above_that_mixture_meV_per_atom": 50}, "structure": {"cell": {"a": 6.06}, "sites": [["Mn", "4a", 0, 0, 0], ["Pd", "4c", 0.25, 0.25, 0.25], ["Cu", "4d", 0.75, 0.75, 0.75], ["Ga", "4b", 0.5, 0.5, 0.5]], "relaxed_in": "r²SCAN", "before_relaxation": {"source": "a calculated one from the Open Quantum Materials Database", "space_group": "F-43m", "cell": {"a": 6.088}, "sites": [["Mn", "4a", 0, 0, 0], ["Pd", "4c", 0.25, 0.25, 0.25], ["Cu", "4d", 0.75, 0.75, 0.75], ["Ga", "4b", 0.5, 0.5, 0.5]]}}, "notes_on_the_results": {"notes": ["The formation energy is relative to antiferromagnetic δ-Mn (lower in r²SCAN than its usual form), fcc Pd (ferromagnetic in r²SCAN, unlike the real metal; the moments lower that metal by about 10 meV per Pd atom), fcc Cu and α-Ga."]}, "run_times": {"relaxation_and_ground_state": ["The learned potential PET-OMat, first guess at the structure, which DFT may not use (4 atoms): 8 s on 4 vCPUs (Intel Xeon).", "r²SCAN single point, 5 runs (spin-polarised): from 8 s (4 atoms, 6×6×6 k-mesh) to 31 s (8 atoms, 512 k-points, light settings) on 4 vCPUs (Intel Xeon), summing to 88 s.", "r²SCAN single point, 3 runs (spin-polarised): from 14 s (8 atoms, 864 k-points) to 19 s (16 atoms, 256 k-points, light settings) on 16 vCPUs (Intel Xeon), summing to 51 s.", "r²SCAN relaxation (4 atoms, 9×9×9 k-mesh, spin-polarised, 5 steps): 18 s on 4 vCPUs (Intel Xeon).", "r²SCAN relaxation, 2 runs (spin-polarised, 5 steps): 6 s (8 atoms, 392 k-points) and 8 s (4 atoms, 16×16×16 k-mesh) on 16 vCPUs (AMD EPYC).", "r²SCAN single point with band energies (4 atoms, 16×16×16 k-mesh, bands at 132 k-points, spin-polarised): 33 s on 4 vCPUs (Intel Xeon).", "Together these used 27 vCPU-minutes."]}}